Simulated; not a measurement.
{"formula": "Ga2AlCrSe6", "space_group": "C2/c", "property": "effective masses", "method": {"name": "r²SCAN without spin–orbit coupling or phonons, as the bare bands' conductivity masses, averaged over each edge's carriers at 300 K", "program": "The DFT code and BoltzTraP2 26.3.1", "known_error": "We have no test on magnets, whose masses depend strongly on the functional."}, "notes": ["A carrier's mass is the harmonic mean over directions.", "The distance to the next band is the least at one k-point, among the states within 0.1 eV of the edge.", "The moments are held in their order, which a real crystal may have lost at 300 K. Another order, even of nearly the same energy, can halve or double a heavy mass.", "The remaining notes are on the crystal's structure and ground state.", "r²SCAN can choose the wrong magnetic order, or give one to a crystal that really has none."], "caution": "The crystal's structure or ground state is in some doubt; see the notes after the results.", "structure": {"cell": {"a": 12.277, "b": 11.283, "c": 6.539, "beta": 100.63}, "sites": [["Ga", "8f", 0.1814, 0.0936, 0.2971], ["Al", "4e", 0, 0.7589, 0.25], ["Cr", "4e", 0, 0.4116, 0.25], ["Se", "8f", 0.1103, 0.4137, 0.6224], ["Se", "8f", 0.1228, 0.2676, 0.1004], ["Se", "8f", 0.1291, 0.091, 0.6302]], "relaxed_in": "r²SCAN", "starting_structure": "a calculated one from the Alexandria database"}, "values": {"electron_mass_mₑ": 1.9, "electron_masses_by_direction_mₑ": {"at 11° from the normal to the ab plane": 1.4, "at 11° from a": 1.9, "along b": 2.8}, "electron_density_of_states_mass_mₑ": 2.2, "effective_density_of_conduction_states_at_300_K_per_cm3": 8.5e+19, "distance_to_the_next_conduction_band_of_its_spin_eV": 0.1, "hole_mass_mₑ": 0.85, "hole_masses_by_direction_mₑ": {"normal to the bc plane": 0.37, "along b": 1.8, "along c": 3.4}, "hole_density_of_states_mass_mₑ": 2.3, "effective_density_of_valence_states_at_300_K_per_cm3": 8.8e+19, "distance_to_the_next_valence_band_of_its_spin_eV": 0.0}, "ground_state": {"method": "r²SCAN", "program": "dft", "energy_above_hull_meV_per_atom": 79, "magnetic_order": "antiferromagnetic"}, "notes_on_the_results": {"notes": ["The magnetic cell is twice as large as the crystal's primitive cell. That folds the bands, so the next band can be the same one, brought from another wavevector.", "The remaining notes are on the crystal's structure and ground state.", "Without a U, the gap in r²SCAN of a compound with moments on an open d shell can be several times too narrow."]}, "run_times": {"this_property": ["r²SCAN single point with band energies, 9 runs (40 atoms, 48 k-points, spin-polarised): from 53 s (bands at 2 k-points) to 6.5 min (bands at 265 k-points) on 16 vCPUs (AMD EPYC), summing to 41 min.", "BoltzTraP2, band interpolation and Boltzmann transport (40 atoms, 18 bands, 703 irreducible k-points): 16 s on 4 vCPUs (AMD EPYC).", "Together these used 11 vCPU-hours."]}}